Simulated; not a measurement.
{"subject": "A step of wet etching: the Si–O bond of Si(OH)₂F–OSiH₃, attacked in water by NH₃, with 3 further water molecules", "context": "The cluster is a free molecule that stands for one site of SiO₂, with no lattice to hold it. The etchant is met in ammonia and the SC-1 clean. Clusters and etchants are crossed systematically, so this needn't be a workable etch, and one step's rate isn't a film's etch rate.", "cluster_smiles": "O[Si:1](O)(F)[O:2][SiH3]", "etchant_smiles": "[NH3:3]", "numbered_atoms": "1 is the centre, 2 leaves it, and 3 or an atom like it attacks. Protons on N, O, S and halogens are free to move, so the names are of the starting forms.", "total_charge": 0, "method": {"search": "A learned potential (OrbMol-v2), with a correction for the solvent that we fitted to DFT, searched at random for the complexes, intermediates and saddles, with protons passing directly or by way of the other molecules. It kept only paths on which the named etchant breaks the named bond, though a water may bind the centre too, and which leave the cluster's other bonds whole. So an attack by another of the molecules, on another bond or on a capping group may be faster. Most of that search ran on a quicker network that we taught to copy the potential, which then refined the lowest. All structures are closed shells, so no path by way of radicals, or of the solid's own electrons and holes, was searched.", "structures_and_vibrations": "B3LYP-D4 in PySCF, in a C-PCM continuum of water with SMD's radii (but at least 2 Å for metals), then converged the lowest candidates, followed each saddle downhill to both its ends by relaxations in short steps, and gave the vibrations, by differences of its forces. Its basis is def2-SVP on H to F, and def2-TZVP on heavier atoms without the main groups' f functions, with diffuse functions on N, chalcogens and halogens. Every structure, vibration and energy here is from DFT or beyond. ", "energies": "Final energies are single points by PySCF, in the def2-TZVPD basis with density fitting, in SMD's continuum of water at 25 °C, with SMD18's radii for Br and I and at least 2 Å for each metal. Elements past Kr have def2's scalar-relativistic core potentials, and there is no other relativity, no spin–orbit coupling and no counterpoise correction. The second continuum is C-PCM, with 1.2 times the van der Waals radii (1.32 Å for H, and at least 2.4 Å for metals) and no surface tensions. The values in a vacuum are on the same structures. There most ions with two or more negative charges don't bind their last electrons, which only the basis holds in. CCSD(T) is a composite estimate of its basis limit in a vacuum, with ωB97M-V's solvation energy added: Hartree–Fock in quadruple zeta, MP2's correlation extrapolated from triple and quadruple zeta (both by PySCF), and Psi4's DLPNO-CCSD(T) less its local MP2 in triple zeta, with its normal cut-offs, but for a tight one on pairs and looser ones on triples. The bases are jun-cc-pV(n+d)Z for H, B to F and Al to Cl, cc-pwCVnZ for the d block, and aug-cc-pwCVnZ less its highest diffuse shell for the heavier p block, with core potentials from Cu on. The d block's outer cores and the heavier p block's d shells are correlated, and other cores are frozen. On 14 small reactions of ours, the local approximation was 0.014 eV (0.6% of their mean size) from canonical CCSD(T) on average, and at most 0.04 eV (3%), and bound every complex a little too weakly.", "charges_and_bond_orders": "Charges, Wiberg's bond orders (both in intrinsic atomic orbitals) and frontier levels are ωB97M-V's in SMD. Atoms are numbered by their lines in that point's own structure, and angles are in degrees.", "free_energies": "A free energy adds to each method's energy the zero-point and thermal terms of a rigid rotor and harmonic oscillator, with Grimme's free-rotor entropy for soft modes, at 1 mol/L. Each state is the lowest arrangement that was found for it, with no symmetry number or entropy of conformers, so values are for one bond. Changes of conformer and of hydrogen bonds, the moves of protons away from an intermediate's centre or within the reactants' and products' complexes, and a metal's uptake of water are all taken to be fast.", "barriers_and_rates": "The barrier is the largest rise in free energy along the path, from the separate reactants, their complex, or any intermediate that is reached before that rise's top. B3LYP-D4, with estimated thermal terms, judges which minima off the path are so reached. But where such a minimum seemed deep enough to raise the barrier, and its way in lay within about 30 kJ/mol of that top, ωB97M-V at 25 °C settles it for all methods. Every method's barrier is along the path that is lowest by ωB97M-V, which needn't be its own lowest. Rates are Eyring's, with no tunnelling or recrossing. The continuum is that of pure water at 25 °C at every temperature, which is a rough stand-in for a hot or concentrated bath, and its own entropy is counted in the energy. Bringing molecules together costs a gas's entropy here, so a barrier from the separate reactants probably grows too fast with temperature, by roughly 15 kJ/mol in 100 K, and these rates give no reliable activation energy."}, "known_errors": "These calculations missed their check against measurements, in every method. On 31 measured rates of molecules in water, ωB97M-V's barriers are 13 kJ/mol (17%) off on average, which is over a hundredfold in rate. It orders 49 of 53 clearly different pairs of molecules' rates rightly, but its differences are about as far off as the measured ones are large. Against 19 etch rates of Si, Ge and their compounds, each taken as one site's barrier, it's 27 kJ/mol (30%) off, and orders only 16 of 21 clear pairs rightly, so it doesn't predict selectivities. Its 22 activation energies are 30 kJ/mol (51%) too low on average. No molecule tested an oxidation, fluoride's attack on Si, or any bond of Si or Ge but Si–O, and nothing tested HfO₂, ZrO₂, a low-k film or any III–V compound but AlN. For Si–O bonds, ωB97M-V's barriers are 13 kJ/mol (19%) too high on average for four methylsiloxanes with H₃O⁺ and OH⁻, but 30 (30%) too low against six etch rates of silica. In our own tests, three new searches in place of the one, with an earlier and less thorough way of following them up, moved 102 barriers by 4 kJ/mol (6%) on average, 13 of them by over 10, and by at most 26. Converging and vibrating the structures again in a triple-zeta basis on every atom moved 21 smaller cases' barriers by 1.2 kJ/mol (1.4%) on average, and by at most 4. The forces leave out the grid's response. Adding it, on a finer grid, moved 34 structures' free energies by 0.3 kJ/mol on average (0.4% of a typical barrier), and by at most 3.", "separate_reactants": {"about": "The zero of every level is the cluster alone at 1 mol/L, and the etchant together with its waters at 1 mol/L, each in the continuum.", "cluster": {"centre": "Si2", "centre's_charge": 2.03, "centre's_neighbours": [{"atoms": "Si2–O5", "group": "O(Si), which leaves", "length_ang": 1.601, "bond_order": 0.75, "charge": -1.02, "hydrogen_bonds_accepted": 0}, {"atoms": "Si2–O1", "group": "OH", "length_ang": 1.622, "bond_order": 0.77, "charge": -0.91, "hydrogen_bonds_accepted": 0, "angle_from_the_leaving_atom": 113}, {"atoms": "Si2–O3", "group": "OH", "length_ang": 1.62, "bond_order": 0.77, "charge": -0.91, "hydrogen_bonds_accepted": 0, "angle_from_the_leaving_atom": 109}, {"atoms": "Si2–F4", "group": "F", "length_ang": 1.611, "bond_order": 0.62, "charge": -0.59, "hydrogen_bonds_accepted": 0, "angle_from_the_leaving_atom": 107}], "highest_filled_eV": -11.373, "lowest_empty_eV": 0.613, "imaginary_modes_counted_as_real_per_cm": ["38i"]}, "etchant_with_its_waters": {"molecules": "NH₃ + 3 H₂O", "highest_filled_eV": -10.594, "imaginary_modes_counted_as_real_per_cm": ["14i"]}}, "mechanism": "associative: the centre takes a new group, and the bond breaks afterwards", "lowest_path_found": [{"point": "the reactants' complex", "molecules": "Si₂H₄O₃F⁻ + NH₄⁺ + 3 H₂O", "free_energy_at_25_C_kJ_per_mol": {"ωB97M-V": 13.5, "PBE0-D3(BJ)": 5.5, "r²SCAN-D4": 1.4, "LC-ωPBE-D3(BJ)": 12.8, "CCSD(T)": 18.1, "ωB97M-V in C-PCM": 15.5}, "energy_without_thermal_terms_by_ωB97M-V_kJ_per_mol": -59.8, "centre": "Si2", "centre's_charge": 1.93, "centre's_neighbours": [{"atoms": "Si2–O5", "group": "O(Si), which leaves", "length_ang": 1.641, "bond_order": 0.69, "charge": -1.03, "hydrogen_bonds_accepted": 0}, {"atoms": "Si2–O1", "group": "O", "length_ang": 1.579, "bond_order": 0.97, "charge": -1.09, "hydrogen_bonds_accepted": 2, "angle_from_the_leaving_atom": 113}, {"atoms": "Si2–O3", "group": "OH", "length_ang": 1.637, "bond_order": 0.75, "charge": -0.95, "hydrogen_bonds_accepted": 0, "angle_from_the_leaving_atom": 109}, {"atoms": "Si2–F4", "group": "F", "length_ang": 1.629, "bond_order": 0.59, "charge": -0.61, "hydrogen_bonds_accepted": 0, "angle_from_the_leaving_atom": 104}]}, {"point": "saddle 1", "what": "Between the two ends of its descents, Si2–N7 forms.", "unstable_mode_per_cm": "68i", "that_mode_mostly_changes": ["Si2–N7"], "free_energy_at_25_C_kJ_per_mol": {"ωB97M-V": 38.9, "PBE0-D3(BJ)": 40.7, "r²SCAN-D4": 37.8, "LC-ωPBE-D3(BJ)": 43.5, "CCSD(T)": 43.4, "ωB97M-V in C-PCM": 40.8}, "energy_without_thermal_terms_by_ωB97M-V_kJ_per_mol": -29.3, "centre": "Si2", "centre's_charge": 1.97, "centre's_neighbours": [{"atoms": "Si2–O5", "group": "O(Si), which leaves", "length_ang": 1.623, "bond_order": 0.72, "charge": -1.02, "hydrogen_bonds_accepted": 0}, {"atoms": "Si2–O1", "group": "OH", "length_ang": 1.633, "bond_order": 0.77, "charge": -0.9, "hydrogen_bonds_accepted": 0, "angle_from_the_leaving_atom": 116}, {"atoms": "Si2–O3", "group": "OH", "length_ang": 1.625, "bond_order": 0.76, "charge": -0.9, "hydrogen_bonds_accepted": 1, "angle_from_the_leaving_atom": 116}, {"atoms": "Si2–F4", "group": "F", "length_ang": 1.63, "bond_order": 0.58, "charge": -0.61, "hydrogen_bonds_accepted": 0, "angle_from_the_leaving_atom": 102}, {"atoms": "Si2–N7", "group": "NH₃", "length_ang": 2.694, "bond_order": 0.13, "charge": -0.84, "hydrogen_bonds_accepted": 0, "angle_from_the_leaving_atom": 80}]}, {"point": "intermediate 1", "what": "an adduct", "molecules": "Si₂H₈NO₃F + 3 H₂O", "free_energy_at_25_C_kJ_per_mol": {"ωB97M-V": 16.4, "PBE0-D3(BJ)": 17.1, "r²SCAN-D4": 13.7, "LC-ωPBE-D3(BJ)": 15.4, "CCSD(T)": 22.2, "ωB97M-V in C-PCM": 22.7}, "energy_without_thermal_terms_by_ωB97M-V_kJ_per_mol": -64.3, "centre": "Si2", "centre's_charge": 1.9, "centre's_neighbours": [{"atoms": "Si2–O5", "group": "O(Si), which leaves", "length_ang": 1.663, "bond_order": 0.67, "charge": -1.03, "hydrogen_bonds_accepted": 0}, {"atoms": "Si2–O1", "group": "OH", "length_ang": 1.667, "bond_order": 0.72, "charge": -0.92, "hydrogen_bonds_accepted": 0, "angle_from_the_leaving_atom": 120}, {"atoms": "Si2–O3", "group": "OH", "length_ang": 1.664, "bond_order": 0.71, "charge": -0.91, "hydrogen_bonds_accepted": 1, "angle_from_the_leaving_atom": 117}, {"atoms": "Si2–F4", "group": "F", "length_ang": 1.712, "bond_order": 0.51, "charge": -0.63, "hydrogen_bonds_accepted": 0, "angle_from_the_leaving_atom": 93}, {"atoms": "Si2–N7", "group": "NH₃", "length_ang": 1.959, "bond_order": 0.42, "charge": -0.77, "hydrogen_bonds_accepted": 0, "angle_from_the_leaving_atom": 88}]}, {"point": "saddle 2", "what": "Between the two ends of its descents, Si2–O8 forms.", "unstable_mode_per_cm": "55i", "that_mode_mostly_changes": ["Si2–O8"], "free_energy_at_25_C_kJ_per_mol": {"ωB97M-V": 58.9, "PBE0-D3(BJ)": 64.6, "r²SCAN-D4": 58.5, "LC-ωPBE-D3(BJ)": 60.7, "CCSD(T)": 66.7, "ωB97M-V in C-PCM": 64.8}, "energy_without_thermal_terms_by_ωB97M-V_kJ_per_mol": -16.8, "centre": "Si2", "centre's_charge": 1.9, "centre's_neighbours": [{"atoms": "Si2–O5", "group": "O(Si), which leaves", "length_ang": 1.715, "bond_order": 0.62, "charge": -1.0, "hydrogen_bonds_accepted": 1}, {"atoms": "Si2–O1", "group": "OH", "length_ang": 1.667, "bond_order": 0.7, "charge": -0.93, "hydrogen_bonds_accepted": 0, "angle_from_the_leaving_atom": 108}, {"atoms": "Si2–O3", "group": "OH", "length_ang": 1.694, "bond_order": 0.67, "charge": -0.93, "hydrogen_bonds_accepted": 0, "angle_from_the_leaving_atom": 93}, {"atoms": "Si2–F4", "group": "F", "length_ang": 1.693, "bond_order": 0.51, "charge": -0.62, "hydrogen_bonds_accepted": 0, "angle_from_the_leaving_atom": 89}, {"atoms": "Si2–N7", "group": "NH₃", "length_ang": 1.923, "bond_order": 0.47, "charge": -0.77, "hydrogen_bonds_accepted": 0, "angle_from_the_leaving_atom": 151}, {"atoms": "Si2–O8", "group": "OH₂", "length_ang": 2.982, "bond_order": 0.05, "charge": -0.81, "hydrogen_bonds_accepted": 0, "angle_from_the_leaving_atom": 82}], "other_imaginary_modes_counted_as_real_per_cm": ["4i"]}, {"point": "intermediate 2", "what": "an adduct", "molecules": "Si₂H₁₀NO₄F + 2 H₂O", "free_energy_at_25_C_kJ_per_mol": {"ωB97M-V": 56.9, "PBE0-D3(BJ)": 63.5, "r²SCAN-D4": 55.2, "LC-ωPBE-D3(BJ)": 57.9, "CCSD(T)": 67.8, "ωB97M-V in C-PCM": 61.1}, "energy_without_thermal_terms_by_ωB97M-V_kJ_per_mol": -28.1, "centre": "Si2", "centre's_charge": 1.85, "centre's_neighbours": [{"atoms": "Si2–O5", "group": "O(Si), which leaves", "length_ang": 1.717, "bond_order": 0.59, "charge": -1.04, "hydrogen_bonds_accepted": 0}, {"atoms": "Si2–O1", "group": "OH", "length_ang": 1.715, "bond_order": 0.62, "charge": -0.95, "hydrogen_bonds_accepted": 0, "angle_from_the_leaving_atom": 99}, {"atoms": "Si2–O3", "group": "OH₂", "length_ang": 2.067, "bond_order": 0.3, "charge": -0.71, "hydrogen_bonds_accepted": 0, "angle_from_the_leaving_atom": 171}, {"atoms": "Si2–F4", "group": "F", "length_ang": 1.706, "bond_order": 0.5, "charge": -0.65, "hydrogen_bonds_accepted": 0, "angle_from_the_leaving_atom": 94}, {"atoms": "Si2–N7", "group": "NH₃", "length_ang": 1.94, "bond_order": 0.45, "charge": -0.75, "hydrogen_bonds_accepted": 0, "angle_from_the_leaving_atom": 89}, {"atoms": "Si2–O8", "group": "OH", "length_ang": 1.735, "bond_order": 0.6, "charge": -0.88, "hydrogen_bonds_accepted": 1, "angle_from_the_leaving_atom": 98}]}, {"point": "saddle 3", "what": "Between the two ends of its descents, H17 moves from O8 to O9, H22 moves from O9 to O10 and H24 moves from O10 to O5.", "unstable_mode_per_cm": "610i", "that_mode_mostly_changes": ["O9–H22", "O10–H22"], "free_energy_at_25_C_kJ_per_mol": {"ωB97M-V": 92.6, "PBE0-D3(BJ)": 91.9, "r²SCAN-D4": 78.4, "LC-ωPBE-D3(BJ)": 88.5, "CCSD(T)": 110.3, "ωB97M-V in C-PCM": 101.1}, "energy_without_thermal_terms_by_ωB97M-V_kJ_per_mol": 14.0, "centre": "Si2", "centre's_charge": 1.84, "centre's_neighbours": [{"atoms": "Si2–O5", "group": "O(Si), which leaves", "length_ang": 1.806, "bond_order": 0.5, "charge": -0.97, "hydrogen_bonds_accepted": 1}, {"atoms": "Si2–O1", "group": "OH", "length_ang": 1.755, "bond_order": 0.58, "charge": -0.94, "hydrogen_bonds_accepted": 0, "angle_from_the_leaving_atom": 91}, {"atoms": "Si2–O3", "group": "OH", "length_ang": 1.737, "bond_order": 0.6, "charge": -0.96, "hydrogen_bonds_accepted": 0, "angle_from_the_leaving_atom": 92}, {"atoms": "Si2–F4", "group": "F", "length_ang": 1.734, "bond_order": 0.48, "charge": -0.66, "hydrogen_bonds_accepted": 0, "angle_from_the_leaving_atom": 91}, {"atoms": "Si2–N7", "group": "NH₃", "length_ang": 2.007, "bond_order": 0.4, "charge": -0.76, "hydrogen_bonds_accepted": 0, "angle_from_the_leaving_atom": 178}, {"atoms": "Si2–O8", "group": "OH", "length_ang": 1.772, "bond_order": 0.53, "charge": -0.87, "hydrogen_bonds_accepted": 1, "angle_from_the_leaving_atom": 94}], "other_changing_bonds": [{"atoms": "O5–H24", "length_ang": 1.497, "bond_order": 0.19}, {"atoms": "O8–H17", "length_ang": 1.495, "bond_order": 0.21}, {"atoms": "O9–H17", "length_ang": 1.041, "bond_order": 0.63}, {"atoms": "O9–H22", "length_ang": 1.242, "bond_order": 0.39}, {"atoms": "O10–H22", "length_ang": 1.179, "bond_order": 0.45}, {"atoms": "O10–H24", "length_ang": 1.04, "bond_order": 0.63}]}, {"point": "intermediate 3", "what": "an adduct", "molecules": "Si₂H₁₀NO₄F + 2 H₂O", "free_energy_at_25_C_kJ_per_mol": {"ωB97M-V": 78.2, "PBE0-D3(BJ)": 84.5, "r²SCAN-D4": 76.4, "LC-ωPBE-D3(BJ)": 78.0, "CCSD(T)": 90.7, "ωB97M-V in C-PCM": 81.7}, "energy_without_thermal_terms_by_ωB97M-V_kJ_per_mol": -8.5, "centre": "Si2", "centre's_charge": 1.86, "centre's_neighbours": [{"atoms": "Si2–O5", "group": "OH(Si), which leaves", "length_ang": 1.958, "bond_order": 0.35, "charge": -0.83, "hydrogen_bonds_accepted": 0}, {"atoms": "Si2–O1", "group": "OH", "length_ang": 1.739, "bond_order": 0.59, "charge": -0.93, "hydrogen_bonds_accepted": 0, "angle_from_the_leaving_atom": 86}, {"atoms": "Si2–O3", "group": "OH", "length_ang": 1.718, "bond_order": 0.62, "charge": -0.95, "hydrogen_bonds_accepted": 0, "angle_from_the_leaving_atom": 89}, {"atoms": "Si2–F4", "group": "F", "length_ang": 1.724, "bond_order": 0.49, "charge": -0.65, "hydrogen_bonds_accepted": 0, "angle_from_the_leaving_atom": 88}, {"atoms": "Si2–N7", "group": "NH₃", "length_ang": 1.952, "bond_order": 0.43, "charge": -0.76, "hydrogen_bonds_accepted": 0, "angle_from_the_leaving_atom": 176}, {"atoms": "Si2–O8", "group": "OH", "length_ang": 1.736, "bond_order": 0.57, "charge": -0.9, "hydrogen_bonds_accepted": 1, "angle_from_the_leaving_atom": 92}]}, {"point": "saddle 4", "what": "Between the two ends of its descents, Si2–O5 breaks.", "unstable_mode_per_cm": "87i", "that_mode_mostly_changes": ["Si2–O5"], "free_energy_at_25_C_kJ_per_mol": {"ωB97M-V": 83.5, "PBE0-D3(BJ)": 90.2, "r²SCAN-D4": 83.3, "LC-ωPBE-D3(BJ)": 84.9, "CCSD(T)": 95.7, "ωB97M-V in C-PCM": 88.7}, "energy_without_thermal_terms_by_ωB97M-V_kJ_per_mol": -2.3, "centre": "Si2", "centre's_charge": 1.87, "centre's_neighbours": [{"atoms": "Si2–O5", "group": "OH(Si), which leaves", "length_ang": 2.253, "bond_order": 0.2, "charge": -0.87, "hydrogen_bonds_accepted": 0}, {"atoms": "Si2–O1", "group": "OH", "length_ang": 1.707, "bond_order": 0.64, "charge": -0.94, "hydrogen_bonds_accepted": 0, "angle_from_the_leaving_atom": 83}, {"atoms": "Si2–O3", "group": "OH", "length_ang": 1.72, "bond_order": 0.62, "charge": -0.92, "hydrogen_bonds_accepted": 0, "angle_from_the_leaving_atom": 80}, {"atoms": "Si2–F4", "group": "F", "length_ang": 1.678, "bond_order": 0.53, "charge": -0.64, "hydrogen_bonds_accepted": 0, "angle_from_the_leaving_atom": 173}, {"atoms": "Si2–N7", "group": "NH₃", "length_ang": 1.943, "bond_order": 0.44, "charge": -0.76, "hydrogen_bonds_accepted": 0, "angle_from_the_leaving_atom": 82}, {"atoms": "Si2–O8", "group": "OH", "length_ang": 1.73, "bond_order": 0.62, "charge": -0.88, "hydrogen_bonds_accepted": 1, "angle_from_the_leaving_atom": 89}]}, {"point": "the products' complex", "molecules": "SiH₆NO₃F + SiH₄O + 2 H₂O", "free_energy_at_25_C_kJ_per_mol": {"ωB97M-V": 29.8, "PBE0-D3(BJ)": 28.6, "r²SCAN-D4": 27.2, "LC-ωPBE-D3(BJ)": 27.4, "CCSD(T)": 35.9, "ωB97M-V in C-PCM": 33.4}, "energy_without_thermal_terms_by_ωB97M-V_kJ_per_mol": -49.0, "centre": "Si2", "centre's_charge": 1.91, "centre's_neighbours": [{"atoms": "Si2–O5", "group": "OH(Si), which leaves", "length_ang": 3.95, "bond_order": 0, "charge": -0.92, "hydrogen_bonds_accepted": 1}, {"atoms": "Si2–O1", "group": "OH", "length_ang": 1.68, "bond_order": 0.67, "charge": -0.89, "hydrogen_bonds_accepted": 1}, {"atoms": "Si2–O3", "group": "OH", "length_ang": 1.668, "bond_order": 0.71, "charge": -0.92, "hydrogen_bonds_accepted": 0}, {"atoms": "Si2–F4", "group": "F", "length_ang": 1.713, "bond_order": 0.51, "charge": -0.65, "hydrogen_bonds_accepted": 0}, {"atoms": "Si2–N7", "group": "NH₃", "length_ang": 1.933, "bond_order": 0.44, "charge": -0.77, "hydrogen_bonds_accepted": 0}, {"atoms": "Si2–O9", "group": "OH", "length_ang": 1.669, "bond_order": 0.71, "charge": -0.93, "hydrogen_bonds_accepted": 0}], "imaginary_modes_counted_as_real_per_cm": ["16i"]}], "barrier": {"at_25_C_kJ_per_mol": {"ωB97M-V": 92.6, "PBE0-D3(BJ)": 91.9, "r²SCAN-D4": 83.3, "LC-ωPBE-D3(BJ)": 88.5, "CCSD(T)": 110.3, "ωB97M-V in C-PCM": 101.1}, "range_over_the_methods_kJ_per_mol": 27.0, "that_range_as_percent_of_ωB97M-V's_barrier": 29, "by_ωB97M-V_it_runs": "from the separate reactants to saddle 3", "its_parts_by_ωB97M-V_kJ_per_mol": {"energy_in_a_vacuum": 15.1, "the_continuum": -1.0, "zero_point_energy": 11.0, "thermal_enthalpy": -11.0, "minus_T_times_entropy": 78.6}, "the_same_rise_by_the_structures'_B3LYP-D4_kJ_per_mol": 101.5}, "rates": [{"celsius": 25, "barrier_by_ωB97M-V_kJ_per_mol": 92.6, "log10_of_the_rate_per_second_with_1_mol_per_L_of_etchant": {"ωB97M-V": -3.4, "PBE0-D3(BJ)": -3.3, "r²SCAN-D4": -1.8, "LC-ωPBE-D3(BJ)": -2.7, "CCSD(T)": -6.5, "ωB97M-V in C-PCM": -4.9}, "log10_of_the_dilute_rate_constant_from_the_separate_reactants_by_ωB97M-V_L_per_mol_s": -3.4}, {"celsius": 80, "barrier_by_ωB97M-V_kJ_per_mol": 106.4, "log10_of_the_rate_per_second_with_1_mol_per_L_of_etchant": {"ωB97M-V": -2.9, "PBE0-D3(BJ)": -2.8, "r²SCAN-D4": -1.3, "LC-ωPBE-D3(BJ)": -2.3, "CCSD(T)": -5.5, "ωB97M-V in C-PCM": -4.1}}], "another_path": {"mechanism": "associative: the centre takes a new group, and the bond breaks afterwards", "points": ["the reactants' complex", "saddle 1", "intermediate 1", {"point": "saddle 5", "what": "Between the two ends of its descents, H16 moves from N7 to O8 and H20 moves from O8 to O9.", "unstable_mode_per_cm": "741i", "that_mode_mostly_changes": ["O9–H20", "O8–H20"], "free_energy_at_25_C_kJ_per_mol": {"ωB97M-V": 103.6, "PBE0-D3(BJ)": 93.1, "r²SCAN-D4": 86.3, "LC-ωPBE-D3(BJ)": 98.5, "CCSD(T)": 117.0, "ωB97M-V in C-PCM": 108.6}, "energy_without_thermal_terms_by_ωB97M-V_kJ_per_mol": 27.2, "note": "By ωB97M-V, with the thermal terms, it lies under a neighbouring minimum, and so is no barrier from that side.", "centre": "Si2", "centre's_charge": 1.88, "centre's_neighbours": [{"atoms": "Si2–O5", "group": "O(Si), which leaves", "length_ang": 1.767, "bond_order": 0.51, "charge": -1.02, "hydrogen_bonds_accepted": 1}, {"atoms": "Si2–O1", "group": "OH", "length_ang": 1.694, "bond_order": 0.67, "charge": -0.88, "hydrogen_bonds_accepted": 1, "angle_from_the_leaving_atom": 90}, {"atoms": "Si2–O3", "group": "OH", "length_ang": 1.68, "bond_order": 0.7, "charge": -0.91, "hydrogen_bonds_accepted": 0, "angle_from_the_leaving_atom": 90}, {"atoms": "Si2–F4", "group": "F", "length_ang": 1.75, "bond_order": 0.47, "charge": -0.67, "hydrogen_bonds_accepted": 0, "angle_from_the_leaving_atom": 179}, {"atoms": "Si2–N7", "group": "NH₂", "length_ang": 1.772, "bond_order": 0.68, "charge": -0.98, "hydrogen_bonds_accepted": 1, "angle_from_the_leaving_atom": 91}], "other_changing_bonds": [{"atoms": "N7–H16", "length_ang": 1.561, "bond_order": 0.23}, {"atoms": "O8–H16", "length_ang": 1.062, "bond_order": 0.61}, {"atoms": "O8–H20", "length_ang": 1.2, "bond_order": 0.43}, {"atoms": "O9–H20", "length_ang": 1.224, "bond_order": 0.41}]}, {"point": "intermediate 4", "what": "an adduct", "molecules": "Si₂H₇NO₃F⁻ + H₃O⁺ + 2 H₂O", "free_energy_at_25_C_kJ_per_mol": {"ωB97M-V": 104.9, "PBE0-D3(BJ)": 97.9, "r²SCAN-D4": 93.4, "LC-ωPBE-D3(BJ)": 102.4, "CCSD(T)": 116.4, "ωB97M-V in C-PCM": 110.5}, "energy_without_thermal_terms_by_ωB97M-V_kJ_per_mol": 20.4, "centre": "Si2", "centre's_charge": 1.87, "centre's_neighbours": [{"atoms": "Si2–O5", "group": "O(Si), which leaves", "length_ang": 1.789, "bond_order": 0.49, "charge": -0.99, "hydrogen_bonds_accepted": 1}, {"atoms": "Si2–O1", "group": "OH", "length_ang": 1.696, "bond_order": 0.66, "charge": -0.88, "hydrogen_bonds_accepted": 1, "angle_from_the_leaving_atom": 89}, {"atoms": "Si2–O3", "group": "OH", "length_ang": 1.681, "bond_order": 0.69, "charge": -0.91, "hydrogen_bonds_accepted": 0, "angle_from_the_leaving_atom": 89}, {"atoms": "Si2–F4", "group": "F", "length_ang": 1.744, "bond_order": 0.47, "charge": -0.67, "hydrogen_bonds_accepted": 0, "angle_from_the_leaving_atom": 179}, {"atoms": "Si2–N7", "group": "NH₂", "length_ang": 1.752, "bond_order": 0.72, "charge": -1.01, "hydrogen_bonds_accepted": 1, "angle_from_the_leaving_atom": 91}]}, {"point": "saddle 6", "what": "Between the two ends of its descents, H21 moves from O9 to O5.", "unstable_mode_per_cm": "501i", "that_mode_mostly_changes": ["O9–H21", "O5–H21"], "free_energy_at_25_C_kJ_per_mol": {"ωB97M-V": 98.7, "PBE0-D3(BJ)": 93.0, "r²SCAN-D4": 89.0, "LC-ωPBE-D3(BJ)": 96.0, "CCSD(T)": 109.8, "ωB97M-V in C-PCM": 100.3}, "energy_without_thermal_terms_by_ωB97M-V_kJ_per_mol": 23.5, "note": "By ωB97M-V, with the thermal terms, it lies under a neighbouring minimum, and so is no barrier from that side.", "centre": "Si2", "centre's_charge": 1.88, "centre's_neighbours": [{"atoms": "Si2–O5", "group": "OH(Si), which leaves", "length_ang": 1.864, "bond_order": 0.41, "charge": -0.9, "hydrogen_bonds_accepted": 0}, {"atoms": "Si2–O1", "group": "OH", "length_ang": 1.684, "bond_order": 0.68, "charge": -0.88, "hydrogen_bonds_accepted": 1, "angle_from_the_leaving_atom": 87}, {"atoms": "Si2–O3", "group": "OH", "length_ang": 1.672, "bond_order": 0.7, "charge": -0.9, "hydrogen_bonds_accepted": 0, "angle_from_the_leaving_atom": 86}, {"atoms": "Si2–F4", "group": "F", "length_ang": 1.715, "bond_order": 0.5, "charge": -0.65, "hydrogen_bonds_accepted": 0, "angle_from_the_leaving_atom": 179}, {"atoms": "Si2–N7", "group": "NH₂", "length_ang": 1.74, "bond_order": 0.74, "charge": -1.02, "hydrogen_bonds_accepted": 1, "angle_from_the_leaving_atom": 89}], "other_changing_bonds": [{"atoms": "O5–H21", "length_ang": 1.169, "bond_order": 0.45}, {"atoms": "O9–H21", "length_ang": 1.256, "bond_order": 0.38}]}, {"point": "intermediate 5", "what": "an adduct", "molecules": "Si₂H₈NO₃F + 3 H₂O", "free_energy_at_25_C_kJ_per_mol": {"ωB97M-V": 98.5, "PBE0-D3(BJ)": 96.1, "r²SCAN-D4": 93.8, "LC-ωPBE-D3(BJ)": 97.9, "CCSD(T)": 108.0, "ωB97M-V in C-PCM": 99.3}, "energy_without_thermal_terms_by_ωB97M-V_kJ_per_mol": 19.5, "centre": "Si2", "centre's_charge": 1.89, "centre's_neighbours": [{"atoms": "Si2–O5", "group": "OH(Si), which leaves", "length_ang": 1.911, "bond_order": 0.37, "charge": -0.86, "hydrogen_bonds_accepted": 0}, {"atoms": "Si2–O1", "group": "OH", "length_ang": 1.678, "bond_order": 0.68, "charge": -0.88, "hydrogen_bonds_accepted": 1, "angle_from_the_leaving_atom": 86}, {"atoms": "Si2–O3", "group": "OH", "length_ang": 1.667, "bond_order": 0.7, "charge": -0.9, "hydrogen_bonds_accepted": 0, "angle_from_the_leaving_atom": 84}, {"atoms": "Si2–F4", "group": "F", "length_ang": 1.7, "bond_order": 0.52, "charge": -0.64, "hydrogen_bonds_accepted": 0, "angle_from_the_leaving_atom": 178}, {"atoms": "Si2–N7", "group": "NH₂", "length_ang": 1.734, "bond_order": 0.75, "charge": -1.02, "hydrogen_bonds_accepted": 1, "angle_from_the_leaving_atom": 88}]}, {"point": "saddle 7", "what": "Between the two ends of its descents, Si2–O5 breaks.", "unstable_mode_per_cm": "136i", "that_mode_mostly_changes": ["Si2–O5"], "free_energy_at_25_C_kJ_per_mol": {"ωB97M-V": 97.1, "PBE0-D3(BJ)": 98.9, "r²SCAN-D4": 96.7, "LC-ωPBE-D3(BJ)": 100.7, "CCSD(T)": 107.0, "ωB97M-V in C-PCM": 100.3}, "energy_without_thermal_terms_by_ωB97M-V_kJ_per_mol": 22.7, "note": "By ωB97M-V, with the thermal terms, it lies under a neighbouring minimum, and so is no barrier from that side.", "centre": "Si2", "centre's_charge": 1.91, "centre's_neighbours": [{"atoms": "Si2–O5", "group": "OH(Si), which leaves", "length_ang": 2.262, "bond_order": 0.2, "charge": -0.88, "hydrogen_bonds_accepted": 0}, {"atoms": "Si2–O1", "group": "OH", "length_ang": 1.655, "bond_order": 0.71, "charge": -0.9, "hydrogen_bonds_accepted": 0, "angle_from_the_leaving_atom": 79}, {"atoms": "Si2–O3", "group": "OH", "length_ang": 1.636, "bond_order": 0.77, "charge": -0.92, "hydrogen_bonds_accepted": 0, "angle_from_the_leaving_atom": 86}, {"atoms": "Si2–F4", "group": "F", "length_ang": 1.656, "bond_order": 0.56, "charge": -0.62, "hydrogen_bonds_accepted": 0, "angle_from_the_leaving_atom": 178}, {"atoms": "Si2–N7", "group": "NH₂", "length_ang": 1.725, "bond_order": 0.76, "charge": -1.02, "hydrogen_bonds_accepted": 1, "angle_from_the_leaving_atom": 82}]}, "the products' complex"], "barrier_at_25_C_kJ_per_mol": {"ωB97M-V": 104.9, "PBE0-D3(BJ)": 98.9, "r²SCAN-D4": 96.7, "LC-ωPBE-D3(BJ)": 102.4, "CCSD(T)": 117.0, "ωB97M-V in C-PCM": 110.5}}, "net_reaction": {"about": "That bond's reaction with the neutral reagent, between separate molecules in the continuum with no explicit water, each at 1 mol/L but for water, which is pure. Against eight measured equilibria, ωB97M-V's net reactions are 28 kJ/mol (109%) too favourable for the four in which HF replaces a borate's OH, and 6 (47%) off on average for the rest.", "smiles": "N + O[Si](O)(F)O[SiH3] >> N[Si](O)(O)F + O[SiH3]", "free_energy_at_25_C_kJ_per_mol": {"ωB97M-V": 43.8, "PBE0-D3(BJ)": 42.1, "r²SCAN-D4": 46.0, "LC-ωPBE-D3(BJ)": 42.0, "CCSD(T)": 47.7, "ωB97M-V in C-PCM": 50.4}, "energy_without_thermal_terms_by_ωB97M-V_kJ_per_mol": 48.5}, "other_saddles_or_held_points": {"about": "These are the structures' own B3LYP-D4 energies, with no thermal terms, above the reactants' complex. None is on the paths above.", "list": [{"between": ["the products' complex", "intermediate 2"], "is_a_saddle": true, "energy_kJ_per_mol": 102.5, "changing_bonds_ang": ["O–H 1.50", "O–H 1.50", "O–H 1.04", "O–H 1.29", "O–H 1.14", "O–H 1.04"]}]}, "starts_in_the_search": 9008, "series": ["Si–OSiH₃, with OH or F on the centre, in which what changes is the number of F groups on the centre", "Si(OH)₂F–OSiH₃ with each etchant"], "structures_ang": {"the separate cluster": ["O -0.941 -0.602 2.108", "Si -0.196 0.343 1.020", "O 1.367 0.497 1.417", "F -0.907 1.789 1.046", "O -0.298 -0.211 -0.478", "Si 0.208 -0.415 -2.037", "H -1.900 -0.738 2.070", "H 1.624 0.772 2.311", "H -0.472 0.583 -2.893", "H -0.159 -1.785 -2.459", "H 1.676 -0.231 -2.105"], "the reactants' complex": ["O 1.314 -0.531 0.562", "Si 1.720 -0.226 -0.934", "O 1.449 1.305 -1.444", "F 3.324 -0.381 -1.167", "O 1.062 -1.271 -2.015", "Si 0.288 -2.706 -2.209", "N 0.671 1.531 2.099", "O -0.986 2.334 -0.905", "O -2.033 1.034 1.266", "O -1.115 -1.482 0.981", "H 0.949 1.409 3.077", "H 0.549 1.685 -1.257", "H 0.756 -3.317 -3.476", "H 0.586 -3.624 -1.083", "H -1.176 -2.484 -2.289", "H -0.361 1.570 2.028", "H 1.069 2.407 1.746", "H 1.007 0.699 1.496", "H -1.434 1.862 -0.161", "H -1.585 2.242 -1.661", "H -1.832 0.061 1.204", "H -2.961 1.111 1.530", "H -1.098 -2.041 1.772", "H -0.164 -1.187 0.840"], "saddle 1": ["O -0.262 -1.895 2.716", "Si 0.420 -1.400 1.317", "O -0.478 -1.283 -0.033", "F 1.242 -2.762 0.963", "O 1.614 -0.311 1.466", "Si 2.438 0.932 0.767", "N -0.998 0.785 2.003", "O -1.016 0.746 -3.300", "O -2.308 0.427 -0.909", "O 0.834 -1.122 -2.493", "H -0.840 -1.252 3.151", "H -1.159 -0.574 -0.200", "H 1.574 2.134 0.693", "H 2.863 0.549 -0.602", "H 3.624 1.216 1.605", "H -0.829 1.490 1.283", "H -0.650 1.184 2.879", "H -2.014 0.712 2.099", "H -0.310 0.078 -3.114", "H -1.498 0.400 -4.066", "H -1.913 0.608 -1.800", "H -2.449 1.299 -0.510", "H 1.692 -0.710 -2.308", "H 0.424 -1.251 -1.608"], "intermediate 1": ["O -2.898 0.241 1.135", "Si -1.347 0.234 0.521", "O -0.026 -0.116 1.469", "F -1.496 -1.370 -0.057", "O -1.059 0.853 -0.996", "Si -0.786 0.206 -2.485", "N -1.218 2.065 1.206", "O 2.830 -1.405 -0.676", "O 2.330 1.022 0.541", "O 1.244 -2.520 1.286", "H -3.381 -0.586 0.995", "H 1.474 0.715 0.924", "H -1.983 -0.509 -2.991", "H 0.366 -0.729 -2.461", "H -0.474 1.331 -3.398", "H -0.309 2.489 0.996", "H -1.930 2.677 0.798", "H -1.337 2.108 2.222", "H 1.830 -2.236 0.540", "H 2.339 -1.421 -1.512", "H 2.088 1.734 -0.071", "H 2.705 -0.486 -0.330", "H 0.720 -3.253 0.930", "H 0.319 -1.044 1.416"], "saddle 2": ["O 0.441 -2.802 -0.646", "Si -0.052 -1.348 0.003", "O 1.309 -0.743 0.811", "F -1.693 -1.541 -0.363", "O 0.052 -0.163 -1.233", "Si -0.989 0.128 -2.485", "N -0.618 -1.896 1.758", "O -1.383 0.883 1.467", "O 0.657 2.753 1.474", "O 1.639 2.107 -0.999", "H 1.388 -2.981 -0.565", "H 1.877 -0.165 0.285", "H -2.236 0.785 -2.022", "H -1.327 -1.114 -3.222", "H -0.286 1.053 -3.407", "H 0.163 -2.172 2.360", "H -0.673 1.569 1.470", "H -1.081 -1.092 2.199", "H -2.028 1.195 0.815", "H -1.291 -2.666 1.734", "H 1.300 2.515 2.160", "H 1.110 2.554 0.618", "H 2.575 1.874 -1.092", "H 1.146 1.264 -1.123"], "intermediate 2": ["O 1.142 0.781 0.198", "Si -0.230 0.358 -0.739", "O 0.826 -1.358 -1.199", "F -1.304 -0.337 -1.868", "O -1.105 1.833 -0.636", "Si -2.057 2.456 0.529", "N 0.729 1.079 -2.263", "O -0.993 -0.467 0.583", "O 0.288 -1.660 2.614", "O 2.172 -2.435 0.823", "H 1.075 0.527 1.127", "H 0.251 -2.067 -1.528", "H -2.417 3.844 0.136", "H -1.375 2.513 1.850", "H -3.321 1.689 0.700", "H 0.090 1.335 -3.021", "H -0.260 -1.238 1.896", "H 1.244 1.925 -2.003", "H -1.821 -0.905 0.341", "H 1.409 0.420 -2.650", "H -0.258 -2.377 2.970", "H 1.560 -2.205 1.570", "H 2.996 -1.961 1.011", "H 1.360 -1.749 -0.444"], "saddle 3": ["O -1.783 -1.214 -0.182", "Si -0.130 -0.900 0.317", "O 1.468 -0.591 0.922", "F 0.395 -2.372 -0.436", "O 0.195 0.033 -1.195", "Si -0.829 0.180 -2.472", "N -0.477 -2.005 1.956", "O -0.686 0.512 1.230", "O 0.751 2.596 1.156", "O 1.827 1.942 -0.901", "H -1.883 -2.078 -0.602", "H 2.123 -1.158 0.495", "H -2.053 0.963 -2.164", "H -1.223 -1.125 -3.059", "H -0.080 0.932 -3.516", "H -0.221 -2.986 1.817", "H 0.112 1.777 1.230", "H 0.064 -1.665 2.754", "H -1.624 0.693 1.083", "H -1.463 -1.988 2.227", "H 0.193 3.381 1.028", "H 1.363 2.345 0.105", "H 2.728 1.624 -0.724", "H 1.233 1.104 -1.069"], "intermediate 3": ["O -1.690 -1.265 -0.283", "Si -0.130 -0.953 0.417", "O 1.434 -0.545 1.000", "F 0.499 -2.355 -0.364", "O 0.247 0.048 -1.223", "Si -0.889 0.272 -2.450", "N -0.522 -2.051 1.983", "O -0.749 0.466 1.203", "O 0.715 2.708 1.214", "O 1.979 1.949 -1.039", "H -1.750 -2.130 -0.708", "H 2.113 -1.155 0.684", "H -2.085 0.998 -1.975", "H -1.233 -1.021 -3.071", "H -0.182 1.118 -3.443", "H -0.153 -3.003 1.896", "H 0.127 1.900 1.231", "H -0.111 -1.649 2.830", "H -1.685 0.617 1.021", "H -1.529 -2.137 2.150", "H 0.115 3.460 1.097", "H 1.613 2.338 -0.198", "H 2.873 1.647 -0.817", "H 0.993 0.744 -1.157"], "saddle 4": ["O 0.860 -1.688 -0.088", "Si 1.350 -0.106 0.324", "O 1.565 1.600 0.284", "F 2.835 -0.486 1.007", "O -0.497 0.479 -0.824", "Si -0.991 2.069 -0.921", "N 2.146 -0.078 -1.448", "O 0.398 -0.136 1.769", "O -1.987 -1.365 2.016", "O -2.435 -1.306 -0.653", "H 0.272 -2.097 0.561", "H 1.401 2.068 1.113", "H -2.349 2.055 -1.525", "H -0.079 2.823 -1.808", "H -1.081 2.713 0.409", "H 2.610 -0.965 -1.662", "H -1.097 -0.921 1.978", "H 1.437 0.068 -2.173", "H 0.394 0.666 2.308", "H 2.840 0.666 -1.548", "H -1.829 -2.220 2.444", "H -2.345 -1.455 0.325", "H -2.209 -2.155 -1.064", "H -1.210 -0.229 -0.822"], "the products' complex": ["O -1.549 0.169 -0.321", "Si -1.443 -1.444 0.135", "O -0.323 -2.445 -0.591", "F -2.691 -1.899 -0.947", "O 2.120 0.199 -0.322", "Si 2.100 -0.094 -1.949", "N -0.026 -0.910 1.336", "O -0.952 2.495 0.982", "O -2.288 -1.966 1.478", "O 1.735 2.641 0.640", "H -2.221 0.349 -0.996", "H -0.661 -2.934 -1.355", "H 3.097 0.761 -2.646", "H 0.766 0.171 -2.543", "H 2.455 -1.518 -2.135", "H -1.197 1.641 0.549", "H -0.322 -0.190 2.001", "H 0.316 -1.699 1.891", "H 0.752 2.652 0.781", "H -1.219 2.395 1.909", "H 0.782 -0.532 0.812", "H -3.158 -2.341 1.281", "H 2.013 1.142 -0.001", "H 1.912 3.357 0.011"], "saddle 5": ["O -0.581 -1.588 -0.136", "Si 0.679 -0.798 -0.947", "O 0.625 -0.666 -2.620", "F 1.515 -2.329 -1.073", "O -0.182 0.736 -0.783", "Si -0.848 1.733 -1.902", "N 2.032 -0.167 0.008", "O 1.323 0.150 2.503", "O -0.702 1.248 1.776", "O -2.426 -0.765 1.661", "H -0.413 -2.535 -0.024", "H 1.039 -1.406 -3.086", "H 0.168 2.333 -2.804", "H -1.509 2.836 -1.154", "H -1.879 1.055 -2.728", "H 1.670 -0.069 1.523", "H 2.237 0.819 -0.164", "H 2.899 -0.697 -0.073", "H 1.126 -0.699 2.932", "H 0.288 0.702 2.245", "H -0.514 1.183 0.792", "H -1.454 0.596 1.886", "H -1.826 -1.107 0.948", "H -3.266 -0.565 1.220"], "intermediate 4": ["O -0.565 -1.615 -0.116", "Si 0.676 -0.818 -0.951", "O 0.531 -0.668 -2.619", "F 1.509 -2.340 -1.126", "O -0.211 0.723 -0.752", "Si -0.815 1.752 -1.887", "N 2.036 -0.176 -0.051", "O 1.397 0.168 2.607", "O -0.744 1.218 1.689", "O -2.384 -0.752 1.662", "H -0.388 -2.561 -0.007", "H 0.936 -1.392 -3.117", "H 0.245 2.316 -2.758", "H -1.445 2.871 -1.139", "H -1.856 1.119 -2.733", "H 1.696 -0.077 1.674", "H 2.203 0.824 -0.154", "H 2.917 -0.678 -0.148", "H 1.225 -0.673 3.057", "H 0.077 0.837 2.183", "H -0.506 1.100 0.686", "H -1.490 0.527 1.811", "H -1.807 -1.141 0.949", "H -3.236 -0.565 1.239"], "saddle 6": ["O -0.555 -1.593 0.046", "Si 0.557 -0.890 -1.005", "O 0.108 -0.720 -2.607", "F 1.327 -2.397 -1.279", "O -0.321 0.730 -0.717", "Si -1.065 1.706 -1.856", "N 2.008 -0.190 -0.348", "O 1.751 0.239 2.407", "O -0.536 1.370 1.611", "O -2.376 -0.551 1.797", "H -0.392 -2.536 0.195", "H 0.407 -1.429 -3.194", "H -0.098 2.173 -2.872", "H -1.562 2.871 -1.083", "H -2.211 1.024 -2.493", "H 1.907 -0.037 1.458", "H 2.875 -0.689 -0.540", "H 2.148 0.809 -0.492", "H 1.599 -0.587 2.892", "H 0.288 1.005 2.047", "H -0.406 1.065 0.400", "H -1.777 -1.019 1.163", "H -1.273 0.757 1.883", "H -2.402 -1.110 2.588"], "intermediate 5": ["O -0.468 -1.677 -0.116", "Si 0.788 -0.892 -0.905", "O 0.591 -0.577 -2.531", "F 1.655 -2.334 -1.149", "O -0.223 0.712 -0.667", "Si -0.857 1.713 -1.868", "N 2.048 -0.173 0.044", "O 1.258 -0.129 2.749", "O -0.870 1.200 1.697", "O -2.611 -0.881 1.398", "H -0.311 -2.624 0.011", "H 1.004 -1.211 -3.133", "H 0.229 2.289 -2.685", "H -1.545 2.788 -1.117", "H -1.835 0.984 -2.700", "H 1.619 -0.208 1.822", "H 2.152 0.840 -0.002", "H 2.963 -0.616 -0.017", "H 1.918 0.384 3.238", "H -0.133 0.791 2.220", "H -0.478 0.949 0.336", "H -1.614 0.551 1.760", "H -1.908 -1.205 0.785", "H -3.370 -0.676 0.831"], "saddle 7": ["O -0.033 0.595 2.603", "Si -0.875 0.886 1.208", "O -1.617 -0.401 0.522", "F -2.242 1.562 1.853", "O 1.043 0.013 0.385", "Si 2.133 -0.873 1.283", "N -0.421 2.204 0.192", "O -1.000 1.592 -2.496", "O 0.803 -0.457 -2.172", "O -0.586 -2.535 -0.941", "H -0.509 0.780 3.426", "H -1.123 -1.106 0.052", "H 3.085 -1.487 0.323", "H 1.452 -1.948 2.039", "H 2.869 0.016 2.207", "H -0.897 1.842 -1.536", "H 0.573 2.342 0.022", "H -0.857 3.098 0.420", "H 0.129 0.229 -2.405", "H -1.917 1.290 -2.581", "H 1.023 -0.132 -0.617", "H 0.286 -1.270 -1.986", "H -0.005 -3.176 -0.500", "H -1.315 -3.064 -1.301"]}, "run_times": ["search by a learned potential (OrbMol-v2) plus a model of solvation (24 atoms): 681 s on 32 vCPUs (AMD EPYC).", "convergence of saddles, with the descents to their ends, by B3LYP-D4 in C-PCM water, in PySCF, 8 runs (24 atoms): 211 to 689 s each on 8 vCPUs (AMD EPYC, Intel Xeon).", "relaxation of the lowest candidates by B3LYP-D4 in C-PCM water, in PySCF, 7 runs (24 atoms): 229 to 555 s each on 8 vCPUs (AMD EPYC, Intel Xeon).", "vibrations by B3LYP-D4 in C-PCM water, in PySCF, 14 runs (24 atoms): 402 to 1,025 s each on 16 vCPUs (AMD EPYC, Intel Xeon).", "def2-TZVPD single points in PySCF, in four functionals in SMD water, and in ωB97M-V also in C-PCM and a vacuum, 21 runs (4 to 24 atoms): 14 to 729 s each on 4 vCPUs (AMD EPYC, Intel Xeon).", "search by a learned potential (OrbMol-v2) plus a model of solvation, 2 runs (11 to 13 atoms): 97 to 248 s each on 16 vCPUs (AMD EPYC).", "relaxation of the lowest candidates by B3LYP-D4 in C-PCM water, in PySCF, 5 runs (4 to 13 atoms): 17 to 236 s each on 4 vCPUs (AMD EPYC, Intel Xeon).", "vibrations by B3LYP-D4 in C-PCM water, in PySCF, 5 runs (4 to 13 atoms): 12 to 245 s each on 4 vCPUs (AMD EPYC).", "search by a learned potential (OrbMol-v2) plus a model of solvation, 3 runs (4 to 9 atoms): 14 to 216 s each on 4 vCPUs (AMD EPYC)."]}